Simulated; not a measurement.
{"formula": "SnS2", "space_group": "R-3m", "property": "point defect", "of": {"defect": "interstitial Sn"}, "method": {"name": "DD-RSH-CAM supercell at one k-point, with the atoms held where r²SCAN+rVV10 left them after a search in PBEsol, and corrected for its size", "program": "VASP 6.6.1, with our DFT code for the band gap and the permittivities, and pydefect 0.10.1 for the correction", "known_error": "This sort of defect wasn't checked systematically, but donors' levels deeper than 0.1 eV were 0.4 eV from measured ones on average, and anion vacancies' 0.2 eV."}, "notes": ["Charges from +4 to 0 were calculated, in a supercell of 63 atoms whose images lie 9.7 Å apart. There, at one mean-value k-point, away from Γ, VASP relaxed 22 defect structures with PBEsol, and then, with r²SCAN+rVV10, the best at each charge that the defect held. A relaxation stops, often at its first step in the second functional, once it is predicted to gain under 4 meV more in the first or 8 meV in the second, and that gain is counted. One that runs out of steps may have up to 50 meV left. The size correction (after Kumagai and Oba) uses a static permittivity of 5.6 to 16.9 by axis.", "Only its likeliest places were calculated, so a lower one may have been missed. Only the nearest neighbours are listed, so longer bonds may be left out.", "The remaining notes are on the crystal's structure and ground state.", "The gap in r²SCAN+rVV10 is typically 20 to 30% too narrow, by our tests."], "caution": "Some of these results are doubtful; see the notes after them.", "structure": {"cell": {"a": 3.661, "c": 53.699}, "sites": [["Sn", "3a", 0, 0, 0], ["Sn", "6c", 0, 0, 0.4445], ["S", "6c", 0, 0, 0.1385], ["S", "6c", 0, 0, 0.2494], ["S", "6c", 0, 0, 0.3606]], "relaxed_in": "r²SCAN+rVV10", "starting_structure": "a calculated one from the Materials Cloud three-dimensional crystals database, as copied in the data set Massive Atomic Diversity"}, "values": {"host_band_gap_eV": 2.65, "stable_charges": null, "transition_levels": [{"charges": "+4/+2", "above_valence_band_eV": 1.69, "below_conduction_band_eV": 0.96}, {"charges": "+2/+1", "above_valence_band_eV": null, "below_conduction_band_eV": null}, {"charges": "+1/0", "above_valence_band_eV": null, "below_conduction_band_eV": null}]}, "ground_state": {"method": "r²SCAN+rVV10", "program": "our DFT code", "energy_above_hull_meV_per_atom": 0, "magnetic_order": "none"}, "notes_on_the_results": {"notes": ["VASP then ran DD-RSH-CAM on five of the defect's structures and on the perfect cell, with the atoms held. Those are the states that were stable in r²SCAN or might become so, and the hybrid hasn't tested any other charge. The valence-band top is the perfect cell's highest level, moved by r²SCAN's step from its k-point to the true top, and the gap of 2.7 eV is DD-RSH-CAM's by our DFT code. These values leave out spin–orbit coupling, which hardly changes the ground state's gap. DD-RSH-CAM's share of exact exchange falls from 100% at short range to 15% at long range, which is the inverse of the crystal's electronic permittivity, and is half way between at 0.4 Å.", "As the Fermi level rises through the gap, the defect's charge seems to go from +4 to +2, then +1, then 0. (+4/+2) lies 1.69 eV above the valence-band top and 0.96 eV below the conduction-band bottom. It takes more than one electron at once (negative U), and there the charge +3 lies 0.16 eV higher. (+2/+1) isn't settled: at a charge of +1, its electron might trap itself in so polar a crystal, and no distortion that would trap it was calculated. (+1/0) isn't settled: at a charge of +1, its electron might trap itself in so polar a crystal, and no distortion that would trap it was calculated. It isn't known whether the defect can turn negative.", "Counting from the valence-band top, the study from r²SCAN+rVV10's energies, in HSE06's gap of 2.3 eV, has (+4/+2) at 1.60 eV; (+2/+1) not settled; (+1/0) not settled. That puts (+4/+2) 0.66 eV below HSE06's conduction-band bottom. Not all of that study's levels are settled.", "At a charge of +2, it has 6 S at 2.72 to 2.78 Å. At a charge of +4, it has 6 S at 2.57 to 2.61 Å.", "At a charge of +2 at least one starting structure didn't settle, or rearranged the whole cell, and is left out. Not every starting structure settled in the search for a distortion that traps an electron at a charge of +4, so a lower state at a charge of +3 may have been missed.", "These further numbers aren't settled. By DD-RSH-CAM's own states, at +4, +3, +2, +1 and 0, the metastable (+1/0) lies 0.06 eV below the conduction-band bottom, (+2/0) lies 0.03 eV below the conduction-band bottom and (+2/+1) lies 0.00 eV inside the conduction band. The energy of so spread an electron depends on the cell. At its one k-point, the perfect crystal's lowest empty level lies 0.36 eV above the conduction-band bottom, and the electron gains up to 0.24 eV by exchange with itself."]}, "run_times": {"this_property": ["Our DFT code, r²SCAN DFPT permittivity and Born charges with their ground state (9 atoms, 100 k-points, further k-points of its own for the field's response): 49 s on 4 vCPUs (Intel Xeon 6975P-C).", "Our DFT code, RPA@r²SCAN dielectric matrix at one q-point with its ground state (9 atoms, 16 k-points, 867 empty bands, 150 eV screening cutoff): 17 s on 16 vCPUs (AMD EPYC).", "Our DFT code, DD-RSH-CAM single point (9 atoms, 49 k-points): 29 s on 16 vCPUs (AMD EPYC).", "Our DFT code, DD-RSH-CAM's screened stand-in single point with band energies (9 atoms, 49 k-points, bands at 2 k-points): 42 s on 16 vCPUs (AMD EPYC).", "Our DFT code, r²SCAN single point, 2 runs (9 atoms): 4 s (49 k-points) and 8 s (200 k-points) on 4 vCPUs (AMD EPYC).", "Our DFT code, r²SCAN single point with band energies, 3 runs (9 atoms): from 6 s (49 k-points, bands at 28 k-points) to 8 s (49 k-points, bands at 39 k-points) on 4 vCPUs (AMD EPYC), summing to 21 s.", "Our DFT code, HSE06 single point with band energies (9 atoms, 49 k-points, bands at 2 k-points): 26 s on 16 vCPUs (AMD EPYC).", "Our DFT code, r²SCAN DFPT Γ-point phonons, permittivity and Born charges with their ground state (9 atoms, 100 k-points, further k-points of its own for the field's response): 23 s on 16 vCPUs (AMD EPYC).", "pydefect, finite-size charge corrections, 23 runs: 2 to 5 s each on 4 vCPUs, summing to 81 s.", "Its runs, timed or not, include those on the perfect crystal, and the semilocal search for the defect's structures."]}}